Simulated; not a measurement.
{"formula": "InSb2Se4Br", "space_group": "C2/m", "property": "relaxed structure and ground state", "method": {"name": "PBE", "program": "dft", "in_general": "The crystal is relaxed with density functional theory in a plane-wave PAW code, using PBE, a GGA functional, with spin. DFT starts from a learned potential's guess (PET-MAD or PET-OMat) where that lies near the starting structure, and from the starting structure too where the guess goes far. A few collinear magnetic orders are tried wherever a moment survives, and the relaxation keeps the starting symmetry unless such an order lowers it. All this is at 0 K, for perfectly ordered crystals, without zero-point energy, spin–orbit coupling, a Hubbard U or long-range dispersion forces."}, "structure": {"cell": {"a": 21.611, "b": 4.061, "c": 12.548, "beta": 120.5}, "sites": [["In", "4i", 0.164, 0, 0.4356], ["Sb", "4i", 0.2069, 0, 0.0914], ["Sb", "4i", 0.4533, 0, 0.2182], ["Se", "4i", 0.0363, 0, 0.2113], ["Se", "4i", 0.178, 0, 0.861], ["Se", "4i", 0.2881, 0, 0.6544], ["Se", "4i", 0.3969, 0, 0.9748], ["Br", "4i", 0.3958, 0, 0.4785]], "relaxed_in": "PBE", "starting_structure": "a measured one from the Crystallography Open Database", "before_relaxation": {"space_group": "C2/m", "cell": {"a": 20.772, "b": 4.002, "c": 11.939, "beta": 118.14}, "sites": [["In", "4i", 0.1627, 0, 0.44], ["Sb", "4i", 0.2023, 0, 0.092], ["Sb", "4i", 0.4529, 0, 0.2226], ["Se", "4i", 0.0384, 0, 0.2147], ["Se", "4i", 0.1798, 0, 0.859], ["Se", "4i", 0.2879, 0, 0.6554], ["Se", "4i", 0.4028, 0, 0.9772], ["Br", "4i", 0.3956, 0, 0.4654]]}}, "values": {"volume_Å3_per_atom": 29.65, "density_g_per_cm3": 5.28, "formation_energy_eV_per_atom": -0.419, "band_gap_eV": 1.08, "least_direct_gap_eV": 1.16, "magnetic_order": "none"}, "measured": ["Measured at an unlisted temperature: a = 20.772 Å, b = 4.002 Å, c = 11.939 Å and β = 118.14° (Wang and Hwu, Chemistry of Materials, 2007; COD 4001461). The relaxed volume is 8.4% larger. In the measured cell, the relaxed fractional coordinates put every atom within 0.16 Å of its measured place."], "notes_on_the_results": {"notes": ["Relaxed InSb₂Se₄Br: space group C2/m, 16 atoms in the primitive cell, 29.65 Å³ per atom, 5.28 g/cm³", "Neighbours: In has 4 Se (1 at 2.69 and 3 at 2.77 Å) and 2 Br at 2.89 Å [InSe₄Br₂ octahedron, angles 88 to 94°]. Sb1 has 5 Se (1 at 2.63, 2 at 2.82 and 2 at 3.03 Å) [SbSe₅ square pyramid]. Sb2 has 5 Se (1 at 2.65, 2 at 2.74 and 2 at 3.21 Å). Se1 has 2 Sb at 2.74 Å and 1 In at 2.77 Å. Se2 has 5 Sb (1 at 2.63, 2 at 3.03 and 2 at 3.21 Å). Se3 has 3 In (1 at 2.69 and 2 at 2.77 Å). Se4 has 3 Sb (1 at 2.65 and 2 at 2.82 Å). Br has 2 In at 2.89 Å (89° apart). The shortest Sb–Br distance is 3.54 Å and In–In 3.80 Å.", "The strongest bonds, judged by their lengths, form layers, and the shortest contact between those is Se–Se at 3.48 Å.", "Formation energy: −0.419 eV per atom, from tetragonal In (space group I4/mmm), rhombohedral Sb (space group R-3m), trigonal Se (space group P3_121) and solid Br₂ (space group Cmce).", "Magnetism: no moments survive from a start with parallel spins.", "Band gap (PBE): 1.08 eV, indirect, from a point near k = (0.33, 0, 0.11) to a point near k = (0.67, 0, −0.5). At their nearest, the two edges' k-points lie 0.30 Å⁻¹ apart. The least direct gap is 1.16 eV, at a point near k = (0.46, 0, 0.07). Here k is in the reciprocal axes of the conventional cell."]}, "run_times": {"this_calculation": ["PBE single point (16 atoms, 24 k-points, spin-polarised): 40 s on 4 vCPUs (Intel Xeon).", "PBE relaxation (16 atoms, 24 k-points, 10 steps): 19 s on 4 vCPUs (AMD EPYC).", "PBE relaxation (16 atoms, 81 k-points, 7 steps): 19 s on 16 vCPUs (AMD EPYC).", "PBE single point with band energies (16 atoms, 24 k-points, bands at 65 k-points): 9 s on 16 vCPUs (AMD EPYC).", "PBE single point with band energies (16 atoms, 24 k-points, bands at 33 k-points): 48 s on 4 vCPUs (Intel Xeon).", "Together these used 15 vCPU-minutes."]}}